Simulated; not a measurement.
{"material": "NiSb on AlGaN₂(000-1)", "family": "contacts to nitride semiconductors", "design": {"semiconductor": "AlGaN2", "face": "(000-1)", "contact": "NiSb"}, "name": "NiSb on AlGaN₂(000-1)", "semiconductor": "AlGaN2", "semiconductor_face": "(000-1)", "contact": "NiSb", "contact_structure": "NiAs type", "contact_space_group": "P6_3/mmc", "spin": "none, so any magnetic order is left out", "terminating_element": null, "segregated_element": null, "method": "Periodic cells of alternating semiconductor and contact, each with two interfaces and its own orientation of the contact, which takes the strain. The learned potential PET-MAD chose each cell's endings and arrangement. Our DFT code then relaxed all but the semiconductor's middle in r²SCAN (PAW, 480 eV). A barrier joins r²SCAN's Fermi level to the bulk's HSE06 band edges through the electrostatic potential in that middle, with spin–orbit coupling in the valence edge. It is the named face's, and the interface energy is the mean of that face's and the opposite one's. The interface energy is against the bulk semiconductor and the strained contact, whose strain energy is the learned potential's, at the chemical potentials given, which are in the middle of any range that is left free, and against the pure element for any added atoms. That with no reservoir has each cell at the potentials that favour it least, of those that the two crystals allow with the difference between the two mixed elements held as given. A relaxation has settled once its forces are under 0.12 eV/Å and the next step promises under 0.03 eV, or once they are under 0.35 eV/Å and two steps have gained under 0.03 eV.", "check_against_measurements": {"summary": "This method failed its comparison with measurements on such contacts. Against published electron barriers of 13 contacts on GaN and AlN, it was 1.16 eV off (root mean square), though studies of n-type and p-type layers differ by more than that among themselves. Within one study, the difference between two contacts was 1.00 eV off, which is worse than the 0.42 eV of predicting none. AlGaN₂, BN, most compounds and interface energies are unchecked. That comparison came before the search was made to favour stoichiometric faces, and a rerun of most of its cases was still worse than predicting none. The calculated gaps of GaN and AlN are 3.15 and 5.61 eV, against a measured 3.43 (Liu et al., MRS Proceedings) and 6.02 (Physical Review B 82, 075208, 2010). So these values are this method's, and aren't known to be a real contact's.", "properties": {}}, "notes": ["across this face the ordered alloy is a stack of pure planes, and each face is tried with only three of its four endings, so which parent compound's layer the contact meets, and a surplus of up to a plane, needn't be a preference", "on this polar face the barrier is rough, as the potential's slope in the semiconductor's middle is followed in a straight line to the face", "every interface is clean and at 0 K; the search lets the outer 3 to 4 Å of each crystal mix, which for a reactive metal can take up most or all of the contact, as that may be only 11 Å thick", "the search is short and can miss the lowest arrangement, and the barriers have no image lowering or band bending", "the k-mesh is shifted to leave out the zone's centre, so states at a band's very edge aren't sampled; a negative barrier means that the Fermi level lies in the band, and its size is rough", "VASP supplied the band edges' small steps from the k-mesh to the true extrema, and the spin–orbit shift", "the two mixed elements' chemical potentials differ as the energies of formation of AlN and GaN do, or as nearly as the contact allows", "in choosing the cells, any more or less N than a stoichiometric face has was priced at whichever end of the semiconductor's range of chemical potentials favours it least", "AlGaN₂ is an ordered crystal, which stands for the alloy with equal parts", "the search could add or remove outer atoms, so the element that meets the contact needn't be the one that usually ends this face"], "electron_barrier_eV": 1.91, "hole_barrier_eV": 2.28, "hse06_band_gap_eV": 4.18, "interface_energy_J_per_m2": 2.01, "interface_energy_with_no_reservoir_J_per_m2": 2.07, "values_are": "means over the cells", "cells_without_a_result": 0, "barrier_standard_error_eV": 0.19, "barrier_standard_error_is": "from the 0.27 eV by which such a contact's cells usually scatter", "chemical_potentials_against_the_elements_eV": {"Al": -2.6, "Ga": -0.65, "N": -0.65, "Ni": -0.25, "Sb": -0.25}, "cells": [{"contact_face": "(10-11)", "contact_strains_percent": [-1.1, -4.3], "area_angstrom2": 68.5, "formula": "Al40Ga32N72Ni28Sb30", "electron_barrier_eV": 1.84, "hole_barrier_eV": 2.34, "interface_energy_J_per_m2": 2.01, "rough_electron_barrier_at_the_opposite_face_eV": 1.09, "k_mesh": [4, 4, 1], "largest_force_eV_per_angstrom": 0.038, "relaxation_settled": true, "thickest_mixed_layer_angstrom": 0.0, "contact_atoms": 58, "contact_atoms_over_3.6_angstrom_from_the_semiconductors": 40, "structure_from_the_learned_potential": {"lattice_angstrom": [[-3.145, 5.448, 0.0], [-7.864, -8.172, 0.0], [-4.467, -2.103, 37.56]], "species": ["Ni", "Ni", "Ni", "Sb", "Sb", "Sb", "Ni", "Ni", "Ni", "Sb", "Ni", "Sb", "Ni", "Ni", "Sb", "Sb", "Sb", "Sb", "Ni", "Al", "Al", "Al", "Al", "Al", "Al", "Al", "Al", "N", "N", "N", "N", "N", "N", "N", "N", "Ga", "Ga", "Ga", "Ga", "Ga", "Ga", "Ga", "Ga", "N", "N", "N", "N", "N", "N", "N", "N", "Al", "Al", "Al", "Al", "Al", "Al", "Al", "Al", "N", "N", "N", "N", "N", "N", "N", "N", "Ga", "Ga", "Ga", "Ga", "Ga", "Ga", "Ga", "Ga", "N", "N", "N", "N", "N", "N", "N", "N", "Al", "Al", "Al", "Al", "Al", "Al", "Al", "Al", "N", "N", "N", "N", "N", "N", "N", "N", "Ga", "Ga", "Ga", "Ga", "Ga", "Ga", "Ga", "Ga", "N", "N", "N", "N", "N", "N", "N", "N", "Al", "Al", "Al", "Al", "Al", "Al", "Al", "Al", "N", "N", "N", "N", "N", "N", "N", "N", "Ga", "Ga", "Ga", "Ga", "Ga", "Ga", "Ga", "Ga", "N", "N", "N", "N", "N", "N", "N", "N", "Al", "Al", "Al", "Al", "Al", "Al", "Al", "Al", "N", "N", "N", "N", "N", "N", "N", "N", "Ni", "Ni", "Sb", "Sb", "Sb", "Sb", "Sb", "Sb", "Ni", "Ni", "Ni", "Ni", "Sb", "Sb", "Sb", "Ni", "Ni", "Ni", "Sb", "Sb", "Sb", "Ni", "Ni", "Ni", "Sb", "Sb", "Sb", "Ni", "Ni", "Ni", "Sb", "Sb", "Sb", "Ni", "Ni", "Ni", "Sb", "Sb", "Sb"], "cartesian_positions_angstrom": [[-3.508, 2.601, -16.143], [-6.143, -0.118, -16.092], [-8.737, -2.828, -16.082], [-2.896, -3.064, -15.882], [-0.258, -0.34, -15.841], [-5.572, -5.766, -15.815], [-1.932, 1.198, -14.712], [-4.599, -1.548, -14.693], [-7.27, -4.21, -14.595], [-3.594, 2.724, -13.471], [-2.976, -2.986, -13.331], [-6.4, -0.1, -13.405], [-5.754, -5.675, -13.172], [-0.322, -0.248, -13.166], [-8.83, -2.736, -13.157], [-2.86, -0.492, -13.071], [-5.497, -3.202, -12.986], [-8.242, -5.953, -12.912], [-4.641, 0.952, -12.02], [-0.012, -0.017, -10.618], [-6.264, -5.469, -10.582], [-7.886, -2.73, -10.471], [-9.385, -5.47, -10.436], [-4.743, -2.742, -10.419], [-6.296, -0.006, -10.417], [-4.73, 2.735, -10.438], [-3.135, -0.006, -10.351], [-3.129, 3.62, -9.978], [-9.462, -1.822, -9.949], [-7.819, -4.533, -9.922], [-4.715, -4.559, -9.914], [-6.315, -1.81, -9.91], [-4.726, 0.912, -9.868], [-1.558, 0.887, -9.899], [-3.161, -1.833, -9.894], [-9.449, -1.816, -7.957], [-3.132, 3.641, -7.948], [-7.844, -4.537, -7.928], [-1.552, 0.903, -7.912], [-4.73, -4.552, -7.915], [-6.305, -1.817, -7.902], [-3.152, -1.827, -7.886], [-4.718, 0.912, -7.843], [-4.706, 2.737, -7.288], [-9.43, -5.446, -7.307], [-3.136, -0.004, -7.284], [-4.728, -2.732, -7.287], [-6.296, 0.0, -7.278], [-7.876, -2.722, -7.294], [-11.001, -2.733, -7.288], [-6.291, -5.46, -7.285], [-7.869, -2.725, -5.378], [-6.295, -0.002, -5.362], [-4.71, 2.73, -5.367], [-6.292, -5.453, -5.374], [-4.722, -2.728, -5.369], [-3.138, -0.001, -5.366], [-9.433, -5.447, -5.383], [0.007, -0.002, -5.376], [-9.436, -1.818, -4.82], [-4.72, -4.542, -4.821], [-3.146, -1.819, -4.827], [-7.864, -4.542, -4.827], [-6.293, -1.819, -4.825], [-4.717, 0.908, -4.831], [-3.141, 3.63, -4.823], [-1.569, 0.907, -4.828], [-9.436, -1.816, -2.846], [-4.718, -4.54, -2.846], [-3.145, -1.816, -2.846], [-7.864, -4.54, -2.846], [-6.291, -1.816, -2.846], [-4.718, 0.908, -2.846], [-3.145, 3.632, -2.846], [-1.573, 0.908, -2.846], [-7.864, -2.724, -2.178], [-6.291, 0.0, -2.178], [-4.718, 2.724, -2.178], [-6.291, -5.448, -2.178], [-4.718, -2.724, -2.178], [-3.145, 0.0, -2.178], [-9.436, -5.448, -2.178], [0.0, 0.0, -2.178], [-7.864, -2.724, -0.286], [-6.291, 0.0, -0.286], [-4.718, 2.724, -0.286], [-6.291, -5.448, -0.286], [-4.718, -2.724, -0.286], [-3.145, 0.0, -0.286], [-9.436, -5.448, -0.286], [0.0, 0.0, -0.286], [-9.436, -1.816, 0.286], [-4.718, -4.54, 0.286], [-3.145, -1.816, 0.286], [-7.864, -4.54, 0.286], [-6.291, -1.816, 0.286], [-4.718, 0.908, 0.286], [-3.145, 3.632, 0.286], [-1.573, 0.908, 0.286], [-9.436, -1.816, 2.252], [-4.718, -4.54, 2.252], [-3.145, -1.816, 2.252], [-7.864, -4.54, 2.252], [-6.291, -1.816, 2.252], [-4.718, 0.908, 2.252], [-3.145, 3.632, 2.252], [-1.573, 0.908, 2.252], [-7.864, -2.724, 2.919], [-6.291, 0.0, 2.919], [-4.718, 2.724, 2.919], [-6.291, -5.448, 2.919], [-4.718, -2.724, 2.919], [-3.145, 0.0, 2.919], [-9.436, -5.448, 2.919], [0.0, 0.0, 2.919], [-7.863, -2.726, 4.803], [-6.289, -0.002, 4.804], [-4.716, 2.727, 4.809], [-6.291, -5.45, 4.807], [-4.714, -2.725, 4.805], [-3.143, 0.004, 4.808], [-9.436, -5.448, 4.81], [-0.001, 0.004, 4.811], [-9.435, -1.82, 5.397], [-4.719, -4.544, 5.377], [-3.143, -1.812, 5.386], [-7.865, -4.54, 5.393], [-6.292, -1.821, 5.381], [-4.719, 0.91, 5.386], [-3.143, 3.637, 5.397], [-1.573, 0.91, 5.408], [-7.87, -4.542, 7.342], [-9.432, -1.822, 7.349], [-4.722, 0.91, 7.338], [-6.282, -1.829, 7.328], [-3.142, 3.645, 7.351], [-4.718, -4.547, 7.324], [-3.139, -1.802, 7.339], [-1.586, 0.915, 7.37], [-6.296, -0.016, 7.994], [-4.706, -2.732, 7.984], [-6.298, -5.452, 8.002], [-4.709, 2.729, 8.011], [-7.853, -2.728, 8.038], [-11.009, -2.709, 8.055], [-9.439, -5.435, 8.047], [-3.165, 0.009, 8.042], [-6.331, -0.036, 9.866], [-6.272, -5.429, 9.87], [-4.66, -2.754, 9.858], [-4.742, 2.747, 9.885], [-7.81, -2.744, 9.919], [-7.88, -8.125, 9.938], [-9.44, -5.451, 9.934], [-3.188, -0.012, 9.945], [-4.731, -4.555, 10.434], [-1.628, 0.92, 10.498], [-3.127, -1.814, 10.461], [-6.218, -1.84, 10.493], [-4.803, 0.925, 10.481], [-9.384, -1.804, 10.499], [-3.143, 3.658, 10.496], [-7.862, -4.558, 10.51], [-4.968, -4.53, 12.475], [-2.852, -1.833, 12.457], [-5.603, 1.172, 12.492], [-8.956, -1.46, 12.595], [-3.372, 3.88, 12.607], [-7.662, -4.674, 12.717], [-5.541, -2.132, 12.617], [-2.043, 0.772, 12.8], [-4.198, -0.34, 13.815], [-9.386, -3.363, 14.049], [-6.862, -0.644, 14.055], [-4.044, 2.118, 14.174], [-2.695, -1.812, 15.254], [-5.303, -4.463, 15.227], [-7.907, -7.271, 15.405], [-7.834, -4.745, 15.608], [-5.275, -1.952, 15.669], [-2.618, 0.685, 15.719], [-5.177, 0.518, 15.972], [-2.481, 3.201, 15.913], [-7.78, -2.238, 15.879], [-1.052, -0.725, 17.08], [-6.284, -6.135, 17.065], [-3.707, -3.403, 17.032], [-2.734, 0.81, 18.288], [-7.97, -4.633, 18.263], [-5.361, -1.898, 18.273], [-2.665, 3.331, 18.54], [-7.916, -2.118, 18.528], [-5.295, 0.624, 18.572], [-5.22, 3.121, 18.816], [-10.457, -2.328, 18.812], [-7.835, 0.404, 18.791], [-1.137, 1.909, 20.002], [-6.364, -3.516, 19.992], [-3.741, -0.81, 20.004], [-2.828, 3.441, 21.166], [-8.055, -2.005, 21.17], [-5.417, 0.74, 21.181]]}, "structure_relaxed_in_r2scan": {"lattice_angstrom": [[-3.145, 5.448, 0.0], [-7.864, -8.172, 0.0], [-4.417, -2.059, 37.664]], "species": ["Ni", "Ni", "Ni", "Sb", "Sb", "Sb", "Ni", "Ni", "Ni", "Sb", "Ni", "Sb", "Ni", "Ni", "Sb", "Sb", "Sb", "Sb", "Ni", "Al", "Al", "Al", "Al", "Al", "Al", "Al", "Al", "N", "N", "N", "N", "N", "N", "N", "N", "Ga", "Ga", "Ga", "Ga", "Ga", "Ga", "Ga", "Ga", "N", "N", "N", "N", "N", "N", "N", "N", "Al", "Al", "Al", "Al", "Al", "Al", "Al", "Al", "N", "N", "N", "N", "N", "N", "N", "N", "Ga", "Ga", "Ga", "Ga", "Ga", "Ga", "Ga", "Ga", "N", "N", "N", "N", "N", "N", "N", "N", "Al", "Al", "Al", "Al", "Al", "Al", "Al", "Al", "N", "N", "N", "N", "N", "N", "N", "N", "Ga", "Ga", "Ga", "Ga", "Ga", "Ga", "Ga", "Ga", "N", "N", "N", "N", "N", "N", "N", "N", "Al", "Al", "Al", "Al", "Al", "Al", "Al", "Al", "N", "N", "N", "N", "N", "N", "N", "N", "Ga", "Ga", "Ga", "Ga", "Ga", "Ga", "Ga", "Ga", "N", "N", "N", "N", "N", "N", "N", "N", "Al", "Al", "Al", "Al", "Al", "Al", "Al", "Al", "N", "N", "N", "N", "N", "N", "N", "N", "Ni", "Ni", "Sb", "Sb", "Sb", "Sb", "Sb", "Sb", "Ni", "Ni", "Ni", "Ni", "Sb", "Sb", "Sb", "Ni", "Ni", "Ni", "Sb", "Sb", "Sb", "Ni", "Ni", "Ni", "Sb", "Sb", "Sb", "Ni", "Ni", "Ni", "Sb", "Sb", "Sb", "Ni", "Ni", "Ni", "Sb", "Sb", "Sb"], "cartesian_positions_angstrom": [[-3.537, 2.584, -16.2], [-6.187, -0.117, -16.133], [-8.76, -2.843, -16.201], [-2.933, -3.07, -15.921], [-0.27, -0.361, -15.846], [-5.611, -5.784, -15.827], [-1.963, 1.186, -14.752], [-4.64, -1.53, -14.743], [-7.317, -4.196, -14.651], [-3.603, 2.699, -13.472], [-2.991, -3.016, -13.403], [-6.402, -0.118, -13.385], [-5.764, -5.686, -13.201], [-0.34, -0.258, -13.177], [-8.837, -2.754, -13.155], [-2.873, -0.517, -13.094], [-5.497, -3.2, -13.013], [-8.252, -5.948, -12.955], [-4.642, 0.965, -12.018], [-0.019, -0.016, -10.65], [-6.257, -5.465, -10.619], [-7.893, -2.735, -10.495], [-9.392, -5.467, -10.474], [-4.734, -2.741, -10.453], [-6.287, -0.009, -10.453], [-4.728, 2.727, -10.47], [-3.13, -0.003, -10.385], [-3.131, 3.624, -9.958], [-9.464, -1.819, -9.943], [-7.824, -4.538, -9.914], [-4.708, -4.557, -9.905], [-6.312, -1.816, -9.901], [-4.72, 0.904, -9.837], [-1.559, 0.894, -9.89], [-3.153, -1.828, -9.883], [-9.451, -1.812, -7.981], [-3.13, 3.644, -7.969], [-7.842, -4.536, -7.953], [-1.552, 0.907, -7.934], [-4.725, -4.552, -7.94], [-6.305, -1.814, -7.928], [-3.147, -1.823, -7.91], [-4.716, 0.914, -7.873], [-4.703, 2.739, -7.274], [-9.428, -5.442, -7.294], [-3.135, -0.001, -7.27], [-4.726, -2.729, -7.28], [-6.294, 0.001, -7.265], [-7.877, -2.719, -7.286], [-11.0, -2.729, -7.278], [-6.288, -5.456, -7.276], [-7.87, -2.723, -5.388], [-6.295, -0.001, -5.37], [-4.71, 2.731, -5.374], [-6.292, -5.452, -5.383], [-4.722, -2.727, -5.379], [-3.139, 0.0, -5.373], [-9.432, -5.444, -5.391], [0.006, -0.0, -5.384], [-9.437, -1.816, -4.807], [-4.721, -4.541, -4.808], [-3.146, -1.818, -4.812], [-7.863, -4.539, -4.813], [-6.294, -1.818, -4.811], [-4.717, 0.91, -4.812], [-3.141, 3.633, -4.809], [-1.569, 0.91, -4.813], [-9.436, -1.816, -2.846], [-4.718, -4.54, -2.846], [-3.145, -1.816, -2.846], [-7.864, -4.54, -2.846], [-6.291, -1.816, -2.846], [-4.718, 0.908, -2.846], [-3.145, 3.632, -2.846], [-1.573, 0.908, -2.846], [-7.864, -2.724, -2.178], [-6.291, 0.0, -2.178], [-4.718, 2.724, -2.178], [-6.291, -5.448, -2.178], [-4.718, -2.724, -2.178], [-3.145, 0.0, -2.178], [-9.436, -5.448, -2.178], [0.0, 0.0, -2.178], [-7.864, -2.724, -0.286], [-6.291, 0.0, -0.286], [-4.718, 2.724, -0.286], [-6.291, -5.448, -0.286], [-4.718, -2.724, -0.286], [-3.145, 0.0, -0.286], [-9.436, -5.448, -0.286], [0.0, 0.0, -0.286], [-9.436, -1.816, 0.286], [-4.718, -4.54, 0.286], [-3.145, -1.816, 0.286], [-7.864, -4.54, 0.286], [-6.291, -1.816, 0.286], [-4.718, 0.908, 0.286], [-3.145, 3.632, 0.286], [-1.573, 0.908, 0.286], [-9.436, -1.816, 2.252], [-4.718, -4.54, 2.252], [-3.145, -1.816, 2.252], [-7.864, -4.54, 2.252], [-6.291, -1.816, 2.252], [-4.718, 0.908, 2.252], [-3.145, 3.632, 2.252], [-1.573, 0.908, 2.252], [-7.864, -2.724, 2.919], [-6.291, 0.0, 2.919], [-4.718, 2.724, 2.919], [-6.291, -5.448, 2.919], [-4.718, -2.724, 2.919], [-3.145, 0.0, 2.919], [-9.436, -5.448, 2.919], [0.0, 0.0, 2.919], [-7.864, -2.73, 4.811], [-6.29, -0.005, 4.813], [-4.718, 2.725, 4.816], [-6.292, -5.453, 4.816], [-4.715, -2.728, 4.814], [-3.144, 0.0, 4.816], [-9.438, -5.451, 4.819], [-0.003, 0.0, 4.819], [-9.435, -1.824, 5.389], [-4.719, -4.547, 5.374], [-3.144, -1.814, 5.382], [-7.866, -4.544, 5.386], [-6.292, -1.825, 5.375], [-4.719, 0.907, 5.379], [-3.145, 3.634, 5.392], [-1.574, 0.907, 5.402], [-7.87, -4.548, 7.35], [-9.429, -1.83, 7.355], [-4.721, 0.905, 7.343], [-6.28, -1.837, 7.334], [-3.142, 3.641, 7.359], [-4.718, -4.554, 7.336], [-3.141, -1.808, 7.349], [-1.585, 0.91, 7.381], [-6.291, -0.023, 7.975], [-4.704, -2.739, 7.976], [-6.298, -5.461, 7.988], [-4.709, 2.723, 7.997], [-7.85, -2.735, 8.026], [-11.006, -2.714, 8.039], [-9.44, -5.439, 8.032], [-3.165, 0.003, 8.027], [-6.327, -0.051, 9.862], [-6.274, -5.443, 9.877], [-4.667, -2.757, 9.873], [-4.747, 2.742, 9.889], [-7.805, -2.753, 9.928], [-7.883, -8.132, 9.94], [-9.443, -5.462, 9.938], [-3.186, -0.018, 9.95], [-4.726, -4.568, 10.392], [-1.627, 0.908, 10.462], [-3.131, -1.818, 10.444], [-6.218, -1.848, 10.48], [-4.805, 0.92, 10.466], [-9.384, -1.817, 10.488], [-3.152, 3.651, 10.477], [-7.86, -4.573, 10.492], [-4.955, -4.561, 12.412], [-2.829, -1.868, 12.45], [-5.607, 1.144, 12.494], [-8.926, -1.487, 12.608], [-3.371, 3.866, 12.613], [-7.675, -4.683, 12.748], [-5.532, -2.151, 12.695], [-2.053, 0.82, 12.844], [-4.188, -0.327, 13.834], [-9.434, -3.341, 14.096], [-6.868, -0.602, 14.125], [-4.144, 2.181, 14.24], [-2.726, -1.777, 15.298], [-5.323, -4.444, 15.273], [-7.927, -7.239, 15.447], [-7.844, -4.723, 15.637], [-5.3, -1.936, 15.687], [-2.625, 0.721, 15.698], [-5.194, 0.538, 15.986], [-2.496, 3.227, 15.953], [-7.808, -2.213, 15.921], [-1.074, -0.7, 17.109], [-6.299, -6.113, 17.126], [-3.713, -3.389, 17.057], [-2.733, 0.838, 18.309], [-7.97, -4.608, 18.302], [-5.354, -1.876, 18.314], [-2.66, 3.366, 18.586], [-7.917, -2.102, 18.571], [-5.292, 0.657, 18.594], [-5.222, 3.161, 18.846], [-10.468, -2.298, 18.872], [-7.836, 0.432, 18.826], [-1.15, 1.925, 20.056], [-6.342, -3.478, 20.054], [-3.737, -0.774, 20.062], [-2.807, 3.475, 21.229], [-8.037, -1.976, 21.228], [-5.396, 0.763, 21.236]]}}, {"contact_face": "(10-11)", "contact_strains_percent": [-1.1, -4.3], "area_angstrom2": 68.5, "formula": "Al40Ga32N72Ni28Sb30", "electron_barrier_eV": 1.97, "hole_barrier_eV": 2.21, "interface_energy_J_per_m2": 2.02, "rough_electron_barrier_at_the_opposite_face_eV": 1.18, "k_mesh": [4, 4, 1], "largest_force_eV_per_angstrom": 0.039, "relaxation_settled": true, "thickest_mixed_layer_angstrom": 0.0, "contact_atoms": 58, "contact_atoms_over_3.6_angstrom_from_the_semiconductors": 40, "structure_from_the_learned_potential": {"lattice_angstrom": [[-3.145, 5.448, 0.0], [-7.864, -8.172, 0.0], [0.707, 1.64, 37.629]], "species": ["Ni", "Sb", "Ni", "Ni", "Sb", "Sb", "Ni", "Ni", "Ni", "Ni", "Ni", "Ni", "Sb", "Sb", "Sb", "Sb", "Sb", "Sb", "Al", "Al", "Al", "Al", "Al", "Al", "Al", "Al", "N", "N", "N", "N", "N", "N", "N", "N", "Ga", "Ga", "Ga", "Ga", "Ga", "Ga", "Ga", "Ga", "N", "N", "N", "N", "N", "N", "N", "N", "Al", "Al", "Al", "Al", "Al", "Al", "Al", "Al", "N", "N", "N", "N", "N", "N", "N", "N", "Ga", "Ga", "Ga", "Ga", "Ga", "Ga", "Ga", "Ga", "N", "N", "N", "N", "N", "N", "N", "N", "Al", "Al", "Al", "Al", "Al", "Al", "Al", "Al", "N", "N", "N", "N", "N", "N", "N", "N", "Ga", "Ga", "Ga", "Ga", "Ga", "Ga", "Ga", "Ga", "N", "N", "N", "N", "N", "N", "N", "N", "Al", "Al", "Al", "Al", "Al", "Al", "Al", "Al", "N", "N", "N", "N", "N", "N", "N", "N", "Ga", "Ga", "Ga", "Ga", "Ga", "Ga", "Ga", "Ga", "N", "N", "N", "N", "N", "N", "N", "N", "Al", "Al", "Al", "Al", "Al", "Al", "Al", "Al", "N", "N", "N", "N", "N", "N", "N", "N", "Ni", "Ni", "Ni", "Sb", "Sb", "Sb", "Sb", "Sb", "Sb", "Ni", "Ni", "Ni", "Ni", "Sb", "Sb", "Sb", "Ni", "Ni", "Ni", "Sb", "Sb", "Sb", "Ni", "Ni", "Ni", "Sb", "Sb", "Sb", "Ni", "Ni", "Ni", "Sb", "Sb", "Sb", "Ni", "Ni", "Ni", "Sb", "Sb", "Sb"], "cartesian_positions_angstrom": [[-9.156, -3.043, -15.991], [-6.622, -2.818, -15.77], [-6.53, -0.314, -15.996], [-3.936, 2.406, -16.011], [-9.263, -5.551, -15.77], [-3.98, -0.096, -15.739], [-4.934, -4.348, -14.586], [-7.564, -7.068, -14.601], [-2.285, -1.652, -14.558], [-6.632, -2.834, -13.185], [-9.214, -5.614, -13.149], [-3.786, -0.14, -13.151], [-9.067, -3.151, -13.29], [-6.35, -0.329, -13.208], [-3.85, 2.339, -13.112], [-6.672, -5.338, -12.986], [-4.096, -2.621, -12.978], [-1.31, 0.062, -12.886], [-9.428, -5.453, -10.592], [-3.166, -0.012, -10.537], [-7.833, -2.745, -10.558], [-6.29, -0.015, -10.437], [-4.688, 2.71, -10.443], [-0.036, -0.014, -10.406], [-4.686, -2.745, -10.378], [-6.294, -5.467, -10.377], [-6.281, -1.834, -9.92], [-4.727, 0.892, -9.914], [-7.874, -4.535, -9.927], [-9.426, -1.851, -9.944], [-3.12, 3.623, -9.919], [-4.712, -4.563, -9.891], [-1.607, 0.928, -9.89], [-3.109, -1.811, -9.893], [-1.587, 0.924, -7.918], [-4.712, 0.902, -7.912], [-7.88, -4.536, -7.932], [-6.294, -1.824, -7.909], [-3.132, 3.626, -7.919], [-3.125, -1.803, -7.903], [-9.433, -1.832, -7.92], [-4.713, -4.548, -7.885], [-4.71, -2.722, -7.293], [-6.301, -5.454, -7.304], [-0.007, 0.001, -7.299], [-4.707, 2.719, -7.285], [-6.285, -0.008, -7.282], [-7.862, -2.728, -7.283], [-3.146, 0.004, -7.27], [-9.433, -5.442, -7.27], [-7.862, -2.726, -5.369], [-6.286, -0.003, -5.367], [-4.713, 2.723, -5.371], [-6.294, -5.451, -5.379], [-4.714, -2.724, -5.373], [-3.143, 0.001, -5.364], [-9.434, -5.446, -5.366], [-0.001, 0.0, -5.379], [-9.437, -1.818, -4.824], [-4.719, -4.543, -4.828], [-3.144, -1.818, -4.821], [-7.86, -4.541, -4.818], [-6.289, -1.819, -4.821], [-4.718, 0.907, -4.817], [-3.145, 3.634, -4.819], [-1.571, 0.908, -4.818], [-9.436, -1.816, -2.846], [-4.718, -4.54, -2.846], [-3.145, -1.816, -2.846], [-7.864, -4.54, -2.846], [-6.291, -1.816, -2.846], [-4.718, 0.908, -2.846], [-3.145, 3.632, -2.846], [-1.573, 0.908, -2.846], [-7.864, -2.724, -2.178], [-6.291, 0.0, -2.178], [-4.718, 2.724, -2.178], [-6.291, -5.448, -2.178], [-4.718, -2.724, -2.178], [-3.145, 0.0, -2.178], [-9.436, -5.448, -2.178], [0.0, 0.0, -2.178], [-7.864, -2.724, -0.286], [-6.291, 0.0, -0.286], [-4.718, 2.724, -0.286], [-6.291, -5.448, -0.286], [-4.718, -2.724, -0.286], [-3.145, 0.0, -0.286], [-9.436, -5.448, -0.286], [0.0, 0.0, -0.286], [-9.436, -1.816, 0.286], [-4.718, -4.54, 0.286], [-3.145, -1.816, 0.286], [-7.864, -4.54, 0.286], [-6.291, -1.816, 0.286], [-4.718, 0.908, 0.286], [-3.145, 3.632, 0.286], [-1.573, 0.908, 0.286], [-9.436, -1.816, 2.252], [-4.718, -4.54, 2.252], [-3.145, -1.816, 2.252], [-7.864, -4.54, 2.252], [-6.291, -1.816, 2.252], [-4.718, 0.908, 2.252], [-3.145, 3.632, 2.252], [-1.573, 0.908, 2.252], [-7.864, -2.724, 2.919], [-6.291, 0.0, 2.919], [-4.718, 2.724, 2.919], [-6.291, -5.448, 2.919], [-4.718, -2.724, 2.919], [-3.145, 0.0, 2.919], [-9.436, -5.448, 2.919], [0.0, 0.0, 2.919], [-7.859, -2.722, 4.806], [-6.291, 0.0, 4.809], [-4.72, 2.723, 4.806], [-6.288, -5.445, 4.808], [-4.716, -2.721, 4.81], [-3.145, -0.0, 4.809], [-9.434, -5.452, 4.808], [0.0, 0.001, 4.812], [-9.428, -1.812, 5.391], [-4.719, -4.537, 5.397], [-3.147, -1.817, 5.396], [-7.86, -4.535, 5.392], [-6.289, -1.816, 5.403], [-4.723, 0.905, 5.387], [-3.145, 3.626, 5.372], [-1.576, 0.905, 5.391], [-3.138, 3.62, 7.32], [-4.726, 0.906, 7.34], [-4.726, -4.535, 7.348], [-7.866, -4.529, 7.345], [-9.424, -1.813, 7.345], [-3.141, -1.81, 7.353], [-6.289, -1.813, 7.359], [-1.58, 0.902, 7.357], [-10.992, -2.736, 7.96], [-4.713, 2.722, 8.003], [-9.427, -5.441, 8.0], [-3.171, -0.002, 8.03], [-6.308, 0.005, 8.027], [-4.715, -2.724, 8.046], [-6.299, -5.442, 8.038], [-7.852, -2.717, 8.067], [-3.155, 5.397, 9.828], [-4.669, 2.694, 9.889], [-1.586, 2.706, 9.889], [-6.275, 0.035, 9.903], [-4.691, -2.71, 9.921], [-6.329, -5.444, 9.911], [-3.176, 0.032, 9.94], [-7.838, -2.705, 9.958], [-1.552, 0.894, 10.324], [-3.119, 3.614, 10.464], [-3.103, -1.817, 10.483], [-9.444, -1.81, 10.47], [-4.767, 0.924, 10.538], [-4.766, -4.536, 10.505], [-6.244, -1.784, 10.524], [-7.88, -4.528, 10.536], [-1.327, 0.334, 12.102], [-3.044, 3.772, 12.516], [-5.324, 1.032, 12.608], [-2.476, -1.866, 12.578], [-9.954, -2.067, 12.556], [-4.736, -4.743, 12.648], [-5.784, -1.438, 12.64], [-8.294, -4.544, 12.686], [-3.019, 1.407, 13.365], [-6.554, -3.277, 13.94], [-3.982, -2.924, 14.195], [-6.498, -5.754, 14.214], [-1.288, -0.327, 14.408], [-5.38, 0.879, 15.388], [-8.008, -1.819, 15.502], [-2.716, 3.657, 15.479], [-8.035, -4.343, 15.822], [-5.452, -1.616, 15.843], [-2.819, 1.138, 15.858], [-5.497, -4.117, 16.116], [-8.118, -6.829, 16.044], [-2.941, -1.396, 16.047], [-9.584, -2.891, 17.256], [-4.406, 2.524, 17.191], [-6.993, -0.203, 17.243], [-7.929, -4.441, 18.431], [-2.689, 1.012, 18.424], [-5.315, -1.704, 18.445], [-7.995, -6.954, 18.701], [-2.757, -1.513, 18.687], [-5.367, -4.226, 18.735], [-8.602, -1.284, 19.0], [-3.364, 4.15, 18.943], [-5.97, 1.432, 18.976], [-1.693, 2.634, 20.145], [-4.282, -0.073, 20.158], [-6.929, -2.818, 20.163], [-7.864, -7.068, 21.336], [-2.606, -1.617, 21.319], [-5.226, -4.34, 21.339]]}, "structure_relaxed_in_r2scan": {"lattice_angstrom": [[-3.145, 5.448, 0.0], [-7.864, -8.172, 0.0], [0.72, 1.6, 37.74]], "species": ["Ni", "Sb", "Ni", "Ni", "Sb", "Sb", "Ni", "Ni", "Ni", "Ni", "Ni", "Ni", "Sb", "Sb", "Sb", "Sb", "Sb", "Sb", "Al", "Al", "Al", "Al", "Al", "Al", "Al", "Al", "N", "N", "N", "N", "N", "N", "N", "N", "Ga", "Ga", "Ga", "Ga", "Ga", "Ga", "Ga", "Ga", "N", "N", "N", "N", "N", "N", "N", "N", "Al", "Al", "Al", "Al", "Al", "Al", "Al", "Al", "N", "N", "N", "N", "N", "N", "N", "N", "Ga", "Ga", "Ga", "Ga", "Ga", "Ga", "Ga", "Ga", "N", "N", "N", "N", "N", "N", "N", "N", "Al", "Al", "Al", "Al", "Al", "Al", "Al", "Al", "N", "N", "N", "N", "N", "N", "N", "N", "Ga", "Ga", "Ga", "Ga", "Ga", "Ga", "Ga", "Ga", "N", "N", "N", "N", "N", "N", "N", "N", "Al", "Al", "Al", "Al", "Al", "Al", "Al", "Al", "N", "N", "N", "N", "N", "N", "N", "N", "Ga", "Ga", "Ga", "Ga", "Ga", "Ga", "Ga", "Ga", "N", "N", "N", "N", "N", "N", "N", "N", "Al", "Al", "Al", "Al", "Al", "Al", "Al", "Al", "N", "N", "N", "N", "N", "N", "N", "N", "Ni", "Ni", "Ni", "Sb", "Sb", "Sb", "Sb", "Sb", "Sb", "Ni", "Ni", "Ni", "Ni", "Sb", "Sb", "Sb", "Ni", "Ni", "Ni", "Sb", "Sb", "Sb", "Ni", "Ni", "Ni", "Sb", "Sb", "Sb", "Ni", "Ni", "Ni", "Sb", "Sb", "Sb", "Ni", "Ni", "Ni", "Sb", "Sb", "Sb"], "cartesian_positions_angstrom": [[-9.126, -3.05, -15.995], [-6.597, -2.825, -15.807], [-6.52, -0.317, -16.119], [-3.946, 2.41, -16.147], [-9.28, -5.542, -15.781], [-3.976, -0.081, -15.759], [-4.893, -4.398, -14.629], [-7.558, -7.077, -14.672], [-2.273, -1.673, -14.624], [-6.612, -2.855, -13.267], [-9.224, -5.621, -13.179], [-3.807, -0.148, -13.192], [-9.072, -3.128, -13.256], [-6.366, -0.35, -13.204], [-3.874, 2.35, -13.133], [-6.685, -5.351, -13.023], [-4.088, -2.644, -13.011], [-1.329, 0.044, -12.93], [-9.422, -5.46, -10.622], [-3.175, -0.024, -10.575], [-7.839, -2.741, -10.566], [-6.298, -0.005, -10.476], [-4.687, 2.71, -10.469], [-0.041, -0.021, -10.451], [-4.691, -2.746, -10.409], [-6.3, -5.457, -10.41], [-6.283, -1.828, -9.916], [-4.73, 0.893, -9.908], [-7.876, -4.534, -9.918], [-9.436, -1.841, -9.936], [-3.118, 3.62, -9.911], [-4.72, -4.56, -9.877], [-1.608, 0.92, -9.899], [-3.115, -1.819, -9.888], [-1.59, 0.923, -7.948], [-4.714, 0.902, -7.937], [-7.882, -4.535, -7.952], [-6.294, -1.82, -7.934], [-3.13, 3.627, -7.945], [-3.124, -1.804, -7.925], [-9.438, -1.827, -7.945], [-4.716, -4.546, -7.907], [-4.711, -2.719, -7.284], [-6.303, -5.451, -7.291], [-0.008, 0.002, -7.291], [-4.705, 2.72, -7.278], [-6.287, -0.006, -7.274], [-7.865, -2.723, -7.279], [-3.146, 0.004, -7.266], [-9.433, -5.444, -7.266], [-7.865, -2.725, -5.38], [-6.289, -0.002, -5.376], [-4.714, 2.723, -5.38], [-6.297, -5.45, -5.386], [-4.717, -2.723, -5.381], [-3.145, 0.002, -5.375], [-9.436, -5.447, -5.376], [-0.003, 0.0, -5.388], [-9.439, -1.817, -4.814], [-4.721, -4.542, -4.816], [-3.145, -1.818, -4.811], [-7.864, -4.539, -4.809], [-6.291, -1.818, -4.811], [-4.72, 0.908, -4.807], [-3.146, 3.634, -4.81], [-1.573, 0.908, -4.809], [-9.436, -1.816, -2.846], [-4.718, -4.54, -2.846], [-3.145, -1.816, -2.846], [-7.864, -4.54, -2.846], [-6.291, -1.816, -2.846], [-4.718, 0.908, -2.846], [-3.145, 3.632, -2.846], [-1.573, 0.908, -2.846], [-7.864, -2.724, -2.178], [-6.291, 0.0, -2.178], [-4.718, 2.724, -2.178], [-6.291, -5.448, -2.178], [-4.718, -2.724, -2.178], [-3.145, 0.0, -2.178], [-9.436, -5.448, -2.178], [0.0, 0.0, -2.178], [-7.864, -2.724, -0.286], [-6.291, 0.0, -0.286], [-4.718, 2.724, -0.286], [-6.291, -5.448, -0.286], [-4.718, -2.724, -0.286], [-3.145, 0.0, -0.286], [-9.436, -5.448, -0.286], [0.0, 0.0, -0.286], [-9.436, -1.816, 0.286], [-4.718, -4.54, 0.286], [-3.145, -1.816, 0.286], [-7.864, -4.54, 0.286], [-6.291, -1.816, 0.286], [-4.718, 0.908, 0.286], [-3.145, 3.632, 0.286], [-1.573, 0.908, 0.286], [-9.436, -1.816, 2.252], [-4.718, -4.54, 2.252], [-3.145, -1.816, 2.252], [-7.864, -4.54, 2.252], [-6.291, -1.816, 2.252], [-4.718, 0.908, 2.252], [-3.145, 3.632, 2.252], [-1.573, 0.908, 2.252], [-7.864, -2.724, 2.919], [-6.291, 0.0, 2.919], [-4.718, 2.724, 2.919], [-6.291, -5.448, 2.919], [-4.718, -2.724, 2.919], [-3.145, 0.0, 2.919], [-9.436, -5.448, 2.919], [0.0, 0.0, 2.919], [-7.866, -2.72, 4.814], [-6.297, 0.002, 4.816], [-4.724, 2.726, 4.813], [-6.296, -5.444, 4.815], [-4.722, -2.72, 4.816], [-3.15, 0.003, 4.817], [-9.439, -5.449, 4.816], [-0.005, 0.003, 4.821], [-9.433, -1.81, 5.388], [-4.727, -4.536, 5.389], [-3.153, -1.815, 5.385], [-7.866, -4.532, 5.39], [-6.296, -1.814, 5.396], [-4.729, 0.908, 5.377], [-3.15, 3.63, 5.368], [-1.58, 0.909, 5.387], [-3.144, 3.627, 7.327], [-4.734, 0.912, 7.341], [-4.737, -4.533, 7.35], [-7.874, -4.524, 7.356], [-9.431, -1.809, 7.354], [-3.148, -1.807, 7.354], [-6.299, -1.809, 7.364], [-1.587, 0.908, 7.368], [-10.999, -2.729, 7.957], [-4.718, 2.727, 7.986], [-9.435, -5.436, 7.994], [-3.18, 0.003, 8.007], [-6.316, 0.01, 8.009], [-4.723, -2.722, 8.024], [-6.308, -5.439, 8.029], [-7.861, -2.712, 8.058], [-3.167, 5.412, 9.842], [-4.683, 2.703, 9.888], [-1.598, 2.709, 9.902], [-6.285, 0.038, 9.9], [-4.707, -2.707, 9.912], [-6.343, -5.444, 9.92], [-3.186, 0.04, 9.931], [-7.854, -2.7, 9.972], [-1.573, 0.896, 10.304], [-3.136, 3.624, 10.44], [-3.119, -1.815, 10.442], [-9.459, -1.807, 10.472], [-4.775, 0.932, 10.495], [-4.775, -4.533, 10.493], [-6.255, -1.776, 10.5], [-7.892, -4.524, 10.528], [-1.357, 0.356, 12.125], [-3.097, 3.758, 12.47], [-5.316, 1.075, 12.559], [-2.533, -1.797, 12.559], [-9.974, -2.073, 12.595], [-4.705, -4.719, 12.655], [-5.762, -1.435, 12.653], [-8.277, -4.568, 12.72], [-3.018, 1.418, 13.393], [-6.489, -3.308, 13.929], [-3.856, -3.014, 14.289], [-6.394, -5.783, 14.283], [-1.213, -0.354, 14.429], [-5.318, 0.829, 15.429], [-7.938, -1.86, 15.545], [-2.657, 3.633, 15.512], [-7.981, -4.37, 15.824], [-5.403, -1.666, 15.856], [-2.745, 1.096, 15.885], [-5.442, -4.154, 16.136], [-8.056, -6.864, 16.098], [-2.868, -1.436, 16.075], [-9.528, -2.931, 17.314], [-4.334, 2.491, 17.211], [-6.944, -0.24, 17.288], [-7.877, -4.478, 18.452], [-2.64, 0.981, 18.465], [-5.278, -1.739, 18.479], [-7.943, -6.989, 18.756], [-2.732, -1.552, 18.725], [-5.322, -4.259, 18.771], [-8.55, -1.323, 19.068], [-3.326, 4.104, 18.966], [-5.91, 1.386, 18.993], [-1.65, 2.604, 20.203], [-4.237, -0.107, 20.224], [-6.898, -2.868, 20.231], [-7.826, -7.108, 21.384], [-2.591, -1.662, 21.376], [-5.198, -4.387, 21.393]]}}], "notes_on_the_results": {"notes": ["the search could add or remove atoms at the chemical potentials given, as if from a reservoir, and the interface energy includes what that gained; had the two crystals been their only source, with pure elements left over or the alloy's proportions shifted, the same cells would give 2.07 J/m², or less if those elements reacted in turn"]}, "run_times": ["structure search with the learned potential PET-MAD, 4 runs (163 to 202 atoms): 486 to 991 s each on 16 vCPUs (AMD EPYC, Intel Xeon).", "r²SCAN relaxation in our DFT code, 2 runs (202 atoms): 332 to 361 s each on 16 vCPUs (Intel Xeon).", "r²SCAN single point in our DFT code (202 atoms): 3,428 s on 16 vCPUs (Intel Xeon).", "r²SCAN single point in our DFT code (202 atoms): 334 s on 16 vCPUs (Intel Xeon)."]}